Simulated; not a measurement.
{"formula": "SnVO4", "space_group": "I4_1md", "property": "electronic permittivity and Born charges", "method": {"name": "HSE06 perturbation theory, with the ions held, on the structure from r²SCAN+U (U = 1 eV on V), in its magnetic order and averaged over that order's domains", "program": "dft", "known_error": "In our tests of HSE06 on 15 magnetic insulators, beside four in which it gave no value or didn't finish, the electronic permittivity was typically 6% from the measured one, and no crystal's mean error was much over 10%, except in two compounds of Eu, whose values were 20 and 51% too high."}, "notes": ["The indices and the reflectance, at normal incidence, hold well below the gap and above the vibrations, and the polarisability is by Clausius and Mossotti's relation. A single permittivity is a mean over directions, and the single index and the reflectance follow from the mean electronic permittivity. The principal indices are listed lowest first, and the birefringence is their spread.", "Tensors have x along a and y in the plane of a and b, and a Born tensor is that of the atom at its site's listed position, with a row for each direction of the field. An element's sites are numbered in the structure's order.", "The structure's stability wasn't tested in HSE06.", "The values leave out spin–orbit coupling.", "The remaining notes are on the crystal's structure and ground state.", "r²SCAN+U can choose the wrong magnetic order, or give one to a crystal that really has none.", "A U can give moments to a compound with one d electron that really has none, as it does the metal SrVO₃, and VO₂, whose ions really pair."], "caution": "Some of these results are doubtful; see the notes after them.", "values": {"electronic_permittivity": 5.41, "refractive_index": 2.33, "principal_refractive_indices": [2.309, 2.309, 2.359], "birefringence": 0.051, "reflectance_below_the_gap": 0.159, "electronic_polarisability_Å3_per_formula_unit": 9.35, "electronic_permittivity_tensor": [[5.33, 0, 0], [0, 5.33, 0], [0, 0, 5.57]], "born_charges_e": [{"site": "Sn", "mean": 4.71, "tensor": [[5.07, 0, 0], [0, 3.82, 0], [0, 0, 5.23]]}, {"site": "V", "mean": 6.02, "tensor": [[7.42, 0, 0], [0, 5.08, 0], [0, 0, 5.56]]}, {"site": "O1", "mean": -2.36, "tensor": [[-1.42, 0, 0], [0, -2.98, 0.8], [0, 0.74, -2.69]]}, {"site": "O2", "mean": -3.0, "tensor": [[-1.44, 0, 0], [0, -4.86, -0.54], [0, -0.56, -2.71]]}]}, "structure": {"cell": {"a": 6.512, "c": 6.206}, "sites": [["Sn", "4a", 0, 0, 0], ["V", "4a", 0, 0, 0.4977], ["O", "8b", 0, 0.1907, 0.2625], ["O", "8b", 0, 0.2028, 0.7421]], "relaxed_in": "r²SCAN+U (U = 1 eV on V)", "starting_structure": "a calculated one from the Alexandria database"}, "ground_state": {"method": "r²SCAN+U", "program": "dft", "energy_above_hull_meV_per_atom": 37, "magnetic_order": "antiferromagnetic"}, "notes_on_the_results": {"notes": ["Where the gap without exact exchange is narrow or closed, as it is here, HSE06's electronic permittivity can be far off.", "The remaining notes are on the crystal's structure and ground state.", "Another structure of this formula, one from the Materials Project in space group Cmmm, lies 13 meV per atom below the crystal."]}, "run_times": {"this_property": ["HSE06 single point (24 atoms, 32 k-points, spin-polarised): 4.3 min on 16 vCPUs (AMD EPYC).", "HSE06 DFPT permittivity and Born charges with their ground state (24 atoms, 32 k-points, spin-polarised): 40 min on 32 vCPUs (AMD EPYC).", "Together these used 23 vCPU-hours."]}}